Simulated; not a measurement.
{"formula": "Zn3I2Cl4", "space_group": "P-4m2", "property": "relaxed structure and formation energy", "method": {"name": "r²SCAN+rVV10", "program": "dft", "known_error": "On layered crystals in our tests, it missed measured formation enthalpies by 0.08 eV per atom and volumes by 1.9% on average. Its competing phases and elements may have used any of our builds. Put on one zero, their energies agreed within 0.13 meV per atom in nine of ten, but about one magnetic run in fifty ended in another state."}, "notes": ["A learned potential took the relaxation's first steps, and DFT finished it. No distortion of lower symmetry was looked for, except any that an order of spins or orbitals brings, so the crystal may be unstable against one.", "The values with spin–orbit coupling rest on a further run, with no atom moved. All the others leave it out.", "The hull is built from a list of measured and predicted phases of these elements, in the same method. Most of those were relaxed by a learned potential and then loosely by DFT, which in a few left the potential's cell as it was.", "A label such as Zn1 counts that element's sites, in the structure's order.", "The formation energy is relative to hcp Zn, solid I₂ and Cl₂ molecules.", "Our list of phases has no other structure of this formula, so none was compared.", "The gap of a halide in r²SCAN+rVV10 is typically 25 to 35% too narrow, by our tests.", "With spin–orbit coupling a gap in r²SCAN+rVV10 is usually too narrow, so it needn't be nearer the real one than the gap without."], "caution": "Some of these results are doubtful; see the notes after them.", "structure": {"cell": {"a": 3.884, "c": 16.39}, "sites": [["Zn", "1a", 0, 0, 0], ["Zn", "2f", 0.5, 0.5, 0.3512], ["I", "2g", 0, 0.5, 0.1039], ["Cl", "2g", 0, 0.5, 0.4265], ["Cl", "2g", 0, 0.5, 0.7241]], "relaxed_in": "r²SCAN+rVV10", "before_relaxation": {"source": "a calculated one from the Alexandria database", "space_group": "P1", "cell": {"a": 3.932, "b": 3.932, "c": 19.792, "alpha": 94.29, "beta": 94.84, "gamma": 90.01}, "sites": [["Zn", "1a", 0, 0, 0], ["Zn", "1a", 0.1432, 0.713, 0.3133], ["Zn", "1a", 0.7832, 0.3938, 0.6496], ["I", "1a", 0.246, 0.3605, 0.5617], ["I", "1a", 0.8215, 0.9267, 0.7374], ["Cl", "1a", 0.1152, 0.1889, 0.2492], ["Cl", "1a", 0.5274, 0.0238, 0.0641], ["Cl", "1a", 0.6703, 0.7374, 0.3773], ["Cl", "1a", 0.9728, 0.476, 0.9359]]}}, "values": {"formation_energy_eV_per_atom": -1.137, "energy_above_hull_meV_per_atom": 36, "cohesive_energy_eV_per_atom": 2.6, "band_gap_eV": 2.06, "gap_is_direct": false, "least_direct_gap_eV": 2.27, "density_g_per_cm3": 3.98, "volume_Å3_per_atom": 27.47, "magnetic_order": "none", "formation_energy_with_spin_orbit_eV_per_atom": -1.132, "band_gap_with_spin_orbit_eV": 1.94, "least_direct_gap_with_spin_orbit_eV": 1.94, "dimensions_of_bonding": 2, "is_polar": false, "nearest_neighbours_Å": {"Zn–Cl": 2.3, "Zn–I": 2.58}, "neighbours": {"Zn1": "4 I at 2.58 Å [ZnI₄ tetrahedron, angles 97 to 116°]", "Zn2": "4 Cl at 2.30 Å [ZnCl₄ tetrahedron, angles 107 to 115°]", "I": "2 Zn at 2.58 Å (97° apart)", "Cl1": "2 Zn at 2.30 Å (115° apart)", "Cl2": "2 Zn at 2.30 Å (115° apart)"}, "shortest_distances_of_other_pairs_Å": {"Zn–Zn": 3.88}, "lowest_mixture_of_other_formulas": [{"formula": "ZnCl2", "space_group": "P4_2/nmc", "share_of_atoms": 0.667, "formation_energy_eV_per_atom": -1.424, "structure_is_from": "the Materials Project"}, {"formula": "ZnI2", "space_group": "I4_1/acd", "share_of_atoms": 0.333, "formation_energy_eV_per_atom": -0.673, "structure_is_from": "the Materials Project"}], "energy_above_that_mixture_meV_per_atom": 36}, "notes_on_the_results": {"notes": ["The crystal's relaxation moved far from the starting structure.", "The crystal's relaxation began in space group P1 with 9 atoms in the primitive cell, and ended within 0.03 Å of the higher symmetry of space group P-4m2.", "Through its 4 I, Zn1 shares corners with 4 Zn (Zn–I–Zn 97°). Through its 4 Cl, Zn2 shares corners with 4 Zn (Zn–Cl–Zn 115°).", "The strongest bonds, judged by their lengths, form layers, and the shortest contact between those is Cl–Cl at 3.65 Å.", "No moments survive from a start with parallel spins.", "The band gap is indirect, from R to Γ. The least direct gap lies at Γ."]}, "run_times": {"relaxation_and_ground_state": ["The learned potential PET-MAD, first guess at the structure, which DFT may not use (9 atoms): 15 s on 4 vCPUs (AMD EPYC).", "r²SCAN+rVV10 single point, 2 runs (9 atoms): 15 s (24 k-points) and 35 s (36 k-points, spin-polarised) on 4 vCPUs (Intel Xeon).", "r²SCAN+rVV10 relaxation, 3 runs (9 atoms): from 10 s (40 k-points, 5 steps) to 20 s (36 k-points, 9 steps) on 16 vCPUs (Intel Xeon), summing to 46 s.", "r²SCAN+rVV10 single point with band energies (9 atoms, 40 k-points, bands at 79 k-points): 24 s on 16 vCPUs (Intel Xeon).", "r²SCAN+rVV10 single point with band energies (9 atoms, 40 k-points, bands at 31 k-points): 32 s on 4 vCPUs (Intel Xeon).", "r²SCAN+rVV10+SOC single point with band energies, 2 runs (9 atoms, 24 k-points): 14 s (bands at 13 k-points) and 21 s (with a search for the band edges over many further k-points) on 16 vCPUs (Intel Xeon).", "Together these used 34 vCPU-minutes."]}}